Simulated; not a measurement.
{"formula": "Bi3SbO7", "space_group": "P-1", "property": "point defect", "of": {"defect": "W on Sb's site", "site": ["Sb", "1a", 0, 0, 0]}, "method": {"name": "HSE06 supercell at one k-point, with the atoms held where r²SCAN left them after a search in PBEsol, and corrected for its size", "program": "VASP 6.6.1, with our DFT code for the band gap and the permittivities, and pydefect 0.10.1 for the correction"}, "notes": ["Charges from +1 to −1 were calculated, in a supercell of 66 atoms whose images lie 10.0 Å apart. There, at one mean-value k-point, away from Γ, VASP relaxed twelve defect structures with PBEsol, and then, with r²SCAN, the best at each charge that the defect held. A relaxation stops, often at its first step in the second functional, once it is predicted to gain under 4 meV more in the first or 8 meV in the second, and that gain is counted. One that runs out of steps may have up to 50 meV left. The size correction (after Kumagai and Oba) uses a static permittivity of 18 to 54 by axis. Of two sites it is on the one that is lowest at a charge of +1, by 0.04 eV in PBEsol. Its other charges were started only there, and on another site its levels may differ.", "Where W has a partly filled d or f shell, its levels are less sure, since its structures and spins come from semilocal functionals, and a hybrid too can misplace such a shell.", "Each charge's spin was chosen at a k-point that splits degenerate levels, and in PBEsol unless another came close there, so a higher one may be the true one. Only the nearest neighbours are listed, so longer bonds may be left out.", "In such a compound of Bi, HSE06's gap may be too wide as well as too narrow, and the levels' depths err with it.", "Spin–orbit coupling is left out, though it is strong in the 5d shell of W, so any level or spin that involves that shell is less sure.", "The remaining notes are on the crystal's structure and ground state.", "With spin–orbit coupling a gap in r²SCAN is usually too narrow, so it needn't be nearer the real one than the gap without."], "structure": {"cell": {"a": 6.643, "b": 7.032, "c": 7.62, "alpha": 73.5, "beta": 89.24, "gamma": 75.84}, "sites": [["Bi", "2i", 0.2611, 0.543, 0.3678], ["Bi", "2i", 0.2647, 0.4962, 0.8777], ["Bi", "2i", 0.4883, 0.009, 0.2557], ["Sb", "1a", 0, 0, 0], ["Sb", "1b", 0, 0, 0.5], ["O", "2i", 0.0942, 0.9279, 0.2687], ["O", "2i", 0.1118, 0.7026, 0.6189], ["O", "2i", 0.1141, 0.7017, 0.0355], ["O", "2i", 0.2738, 0.0576, 0.524], ["O", "2i", 0.2741, 0.0499, 0.9424], ["O", "2i", 0.4703, 0.3775, 0.1839], ["O", "2i", 0.4722, 0.3381, 0.6371]], "relaxed_in": "r²SCAN", "starting_structure": "a measured one from the Crystallography Open Database"}, "values": {"host_band_gap_eV": 3.53, "stable_charges": [1, 0, -1], "transition_levels": [{"charges": "+1/0", "above_valence_band_eV": 2.63, "below_conduction_band_eV": 0.9}, {"charges": "0/-1", "above_valence_band_eV": 3.04, "below_conduction_band_eV": 0.49}]}, "ground_state": {"method": "r²SCAN", "program": "our DFT code", "energy_above_hull_meV_per_atom": 0, "magnetic_order": "none"}, "notes_on_the_results": {"notes": ["VASP then ran HSE06 on four of the defect's structures and on the perfect cell, with the atoms held. Those are the states that were stable in r²SCAN or might become so, with any other spin that lay lowest in PBEsol but that neither of the two could hold, and the hybrid hasn't tested any other charge. The valence-band top is the perfect cell's highest level, moved by r²SCAN's step from its k-point to the true top, and the gap of 3.5 eV is HSE06's by our DFT code. These values leave out spin–orbit coupling, which narrows the ground state's gap by 0.25 eV.", "As the Fermi level rises through the gap, the defect's charge goes from +1 to 0, then −1. (+1/0) lies 2.63 eV above the valence-band top and 0.90 eV below the conduction-band bottom. (0/−1) lies 3.04 eV above the valence-band top and 0.49 eV below the conduction-band bottom.", "Counting from the valence-band top, the study from r²SCAN's energies, in the same gap, has (+1/0) at 2.55 eV; (0/−1) unsettled at 3.00 eV. That study's energy at a charge of 0 isn't plain r²SCAN's, whose self-interaction tends to spread a carrier. The trapped electron's energy is taken from its orbital, as calculated in the same structure without that carrier.", "At a charge of +1, it has 6 O at 1.90 to 1.99 Å, where Sb had 6 O at 1.96 to 2.03 Å. At a charge of 0, with one unpaired electron and 80% of the atoms' spin on one W, it has 6 O at 1.89 to 2.03 Å, where Sb had 6 O at 1.96 to 2.03 Å. At a charge of −1, it has 6 O at 1.89 to 2.04 Å, where Sb had 6 O at 1.96 to 2.03 Å, and 2 O atoms have moved 0.6 to 0.8 Å off their sites.", "With self-interaction taken out, the study in r²SCAN traps an electron 0.98 eV from the conduction-band bottom, at a charge of 0. Methods can differ by half an eV or more on such a carrier, even on one structure.", "The remaining notes are on the crystal's structure and ground state.", "Without spin–orbit coupling, a wide gap in r²SCAN of an oxide of Bi is typically within about 10% of the measured edge of absorption."], "on_the_method": {"known_error": "Twenty donors' levels were 0.13 eV from measured ones on average, but the eight deeper than 0.1 eV were 0.3 off and the worst 1.2."}}, "run_times": {"this_property": ["Our DFT code, r²SCAN single point (22 atoms, 36 k-points): 13 s on 4 vCPUs (Intel Xeon 6975P-C).", "Our DFT code, HSE06 single point with band energies (22 atoms, 36 k-points, bands at 3 k-points): 4.4 min on 16 vCPUs (AMD EPYC).", "Our DFT code, r²SCAN single point with band energies (22 atoms, 60 k-points, bands at 4 k-points): 10 s on 16 vCPUs (AMD EPYC).", "Our DFT code, r²SCAN DFPT Γ-point phonons, permittivity and Born charges with their ground state (22 atoms, 48 k-points, further k-points of its own for the field's response): 2.1 min on 16 vCPUs (AMD EPYC).", "pydefect, finite-size charge corrections, 20 runs: 2 to 4 s each on 4 vCPUs (AMD EPYC), summing to 50 s.", "Its runs, timed or not, include those on the perfect crystal, and the semilocal search for the defect's structures."]}}